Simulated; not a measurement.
{"formula": "CaV2O6", "space_group": "C2/m", "property": "point defect", "of": {"defect": "interstitial O"}, "method": {"name": "r²SCAN supercell at one k-point, searched from several starting structures in PBEsol, corrected for its size, and set against HSE06's band edges", "program": "VASP 6.6.1, with our DFT code for the band edges and the permittivity, and pydefect 0.10.1 for the correction", "known_error": "This sort of defect wasn't checked systematically, but donors' levels deeper than 0.1 eV were 0.4 eV from measured ones on average, and anion vacancies' 0.6 eV; formation energies were 0.5 eV off for Schottky and Frenkel pairs, nearly all in halides, and a like calculation of neutral oxygen vacancies was 0.8 eV off."}, "notes": ["Charges from +4 to −2 were calculated, in a supercell of 54 atoms whose images lie 9.5 Å apart. There, at one mean-value k-point, away from Γ, VASP relaxed 24 defect structures with PBEsol, and then, with r²SCAN, the best at each charge that the defect held. A relaxation stops, often at its first step in the second functional, once it is predicted to gain under 4 meV more in the first or 8 meV in the second, and that gain is counted. One that runs out of steps may have up to 50 meV left. The size correction (after Kumagai and Oba) uses a static permittivity of 7.4 to 17.5 by axis.", "Each charge's spin was chosen in PBEsol, at a k-point that splits degenerate levels, so a higher one may be the true one. Only its likeliest places were calculated, so a lower one may have been missed. Only the nearest neighbours are listed, so longer bonds may be left out.", "The remaining notes are on the crystal's structure and ground state.", "In our tests on thirteen oxides of pentavalent V, the gap in r²SCAN was from 13% narrower than the measured one to 30% wider, and more often wider."], "caution": "Some of these results are doubtful; see the notes after them.", "values": {"stable_charges": null, "transition_levels": null, "formation_energy_with_fermi_level_at_valence_band_top_eV": null, "formation_energy_with_fermi_level_in_mid_gap_eV": null}, "structure": {"cell": {"a": 10.114, "b": 3.636, "c": 7.131, "beta": 103.5}, "sites": [["Ca", "2a", 0, 0, 0], ["V", "4i", 0.2362, 0, 0.6712], ["O", "4i", 0.0902, 0, 0.7284], ["O", "4i", 0.246, 0, 0.3964], ["O", "4i", 0.3601, 0, 0.874]], "relaxed_in": "r²SCAN", "starting_structure": "a calculated one from the Materials Project"}, "ground_state": {"method": "r²SCAN", "program": "our DFT code", "energy_above_hull_meV_per_atom": 0, "magnetic_order": "none"}, "notes_on_the_results": {"notes": ["The band edges are HSE06's, by our DFT code, 4.5 eV apart. Aligned by the mean electrostatic potential, HSE06's valence-band top lies 0.72 eV below r²SCAN's, and its conduction-band bottom 0.63 eV above r²SCAN's, whose gap is 3.16 eV with the supercell's settings. Unless it is said below, a deep level stays put while those edges move, so its depth changes by that edge's shift.", "The defect's levels aren't settled, since at a charge of +4 the whole cell rearranged. Started from the same rearrangement, the perfect supercell gains nothing that matters in PBEsol, so the rearrangement is the defect's own, and reaches too far for this cell.", "The study goes on without counting those runs of the defect, so none of the numbers below is settled. As the Fermi level rises through the gap, the defect's charge goes from +3 to +2, then +1, then 0, then −2. (+3/+2) lies 0.27 eV above the valence-band top and 4.24 eV below the conduction-band bottom. (+2/+1) lies 0.71 eV above the valence-band top and 3.80 eV below the conduction-band bottom. (+1/0) lies 1.27 eV above the valence-band top and 3.24 eV below the conduction-band bottom. (0/−2) lies 3.67 eV above the valence-band top and 0.84 eV below the conduction-band bottom. It takes more than one electron at once (negative U), and there the charge −1 lies 0.46 eV higher.", "At a charge of −2, it has 2 V at 1.83 to 1.92 Å, and one O atom has moved 0.8 Å away from it. At a charge of 0, it has 1 O at 1.48 Å, and one O atom has moved 0.8 Å away from it. At a charge of +1, with one unpaired electron and 84% of the atoms' spin on two O, it has 1 O at 1.34 Å. At a charge of +2, it has 2 O at 1.44 Å. At a charge of +3, with one unpaired electron and 68% of the atoms' spin on two O, it has 2 O at 1.36 Å, and 3 O atoms have moved 0.7 Å off their sites.", "Formation energy, not settled: 1.83 eV with the Fermi level in mid-gap (−0.41 eV at the valence-band top and 0.16 eV at the conduction-band bottom), under the conditions of growth that favour the defect most, with a chemical potential, counted from the element at 0 K, of −1.10 eV for O, in equilibrium with O₂ gas at 1000 K and 1 bar. Under the conditions that favour it least, it costs 0.59 eV more. Where the energy is below zero, the defect would form until it had moved the Fermi level.", "At a charge of −2 the defect can capture a hole from the valence-band top, which frees 3.21 eV. Its luminescence isn't settled, since its levels aren't, so these numbers are only for information. The atoms then move, by 4.4 amu^½ Å in mass-weighted distance, and give 1.26 eV to phonons, so the emission peaks at 1.95 eV. Of that relaxation, 0.33 eV is the correction for the cell's size, mostly for the ions' polarisation beyond it. The motion and its forces are only those within the cell. By the forces that set off that motion, the phonons' mean energy is 50 meV, and so the Huang–Rhys factor is 25. That makes the band 0.59 eV wide at half its height in the cold, and 0.68 eV at 300 K. The two states' parabolas cross 0.76 eV up, which is the classical barrier to capture without light. Any error in HSE06's gap passes into these energies. This capture is at the level (−1/−2), 3.21 eV above the valence-band top and 1.30 eV below the conduction-band bottom. That isn't among the levels above, since the state at a charge of −1 misses being stable by 0.46 eV where it comes nearest. In that state, with one unpaired electron and 83% of the atoms' spin on two O, it has 2 V at 1.95 to 2.08 Å, 1 O at 2.04 Å and 1 Ca at 2.60 Å, and one O atom has moved 0.9 Å away from it.", "At a charge of +4 at least one starting structure didn't settle, or rearranged the whole cell, and is left out. That near the valence-band top, and at so high a charge, (+3/+2) may not lie in the gap at all, given the error of the correction for the cell's size.", "These further numbers aren't settled. Another state at a charge of +4 isn't counted, since the whole cell rearranged. If it is counted, then by r²SCAN's own states, at +4, +3, +2, +1, 0, −1 and −2, (+4/+3) lies 0.15 eV above the valence-band top.", "The remaining notes are on the crystal's structure and ground state.", "Only estimates put some other structures of this formula higher, so one may still be lower. They rest partly on stored DFT results in our DFT code's r²SCAN and our DFT code's r²SCAN+rVV10, shifted by a fit to the scale of our DFT code's r²SCAN, and partly on a structure that a learned potential relaxed, and DFT didn't."]}, "run_times": {"this_property": ["Our DFT code, r²SCAN single point (9 atoms, 100 k-points): 4 s on 4 vCPUs (AMD EPYC 9R45).", "Our DFT code, HSE06 single point with band energies (9 atoms, 50 k-points, bands at 4 k-points): 35 s on 16 vCPUs (AMD EPYC).", "Our DFT code, r²SCAN single point with band energies (9 atoms, 162 k-points, bands at 4 k-points): 9 s on 4 vCPUs (AMD EPYC).", "Our DFT code, r²SCAN DFPT Γ-point phonons, permittivity and Born charges with their ground state (9 atoms, 100 k-points, 100-point k-mesh for the density and further k-points of its own for the field's response): 62 s on 4 vCPUs (Intel Xeon Platinum 8488C).", "pydefect, finite-size charge corrections, 35 runs: 2 to 5 s each on 4 vCPUs (AMD EPYC), summing to 87 s.", "Its runs, timed or not, include those on the perfect crystal, and any on an element, but not those behind its hull of competing phases."]}}